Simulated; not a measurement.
{"formula": "CaRhAsO6", "space_group": "P-31c", "property": "magnetocrystalline anisotropy and orbital moments", "method": {"name": "r²SCAN with spin–orbit coupling, by second variation with a local stand-in for r²SCAN's exchange–correlation kernel in the spins' response", "program": "dft", "known_error": "Our tests hardly cover such a crystal, and so don't give its error."}, "notes": ["These values belong to the calculated collinear order, which may well not be the real one, and another order would have others.", "Orbital moments are means over a site's atoms, within atomic spheres, in second variation, and positive where parallel to the atom's spin.", "With 4d and 5d ions we have set three insulators against measurements, whose sizes are uncertain by a factor of two or three. For SrRu₂O₆ and NaOsO₃ r²SCAN gave the measured easy axis, but a smaller size, by up to about five times, or fifteen with canting left out. For (NH₄)₂ReF₆, with rubidium standing in for its ammonium, it gave about twice the size that a powder's susceptibility suggests, and the other sign.", "The finest k-mesh has 6,912 points, with 125 empty bands and a smearing of 0.1 eV.", "The anisotropy is for 0 K, and includes the dipolar energy. We haven't tested the orbital moments against measurements.", "The remaining notes are on the crystal's structure and ground state.", "Without a U, r²SCAN can turn an insulating oxide or halide with moments into a metal.", "r²SCAN can give a metal moments that are too large, or that the real one lacks, and can choose the wrong order."], "caution": "Some of these results are doubtful; see the notes after them.", "values": {"anisotropy_constant_MJ_per_m3": -2.82, "anisotropy_energy_meV_per_magnetic_atom": -1.9, "easy_plane_at_right_angles_to": "c", "direction_is_clear_of_the_known_error": null, "field_that_turns_it_out_of_the_plane_T": 33, "spin_magnetisation_T": 0.21, "orbital_moments_μB": {"spins along c": {"Rh": 0.052, "O": 0.004}, "spins along [1 −1 0]": {"Rh": 0.092, "O": 0.005}}}, "structure": {"cell": {"a": 5.003, "c": 10.056}, "sites": [["Ca", "2b", 0, 0, 0], ["Rh", "2c", "1/3", "2/3", 0.25], ["As", "2d", "2/3", "1/3", 0.25], ["O", "12i", 0.0171, 0.3784, 0.6472]], "relaxed_in": "r²SCAN", "starting_structure": "a calculated one from the Alexandria database"}, "ground_state": {"method": "r²SCAN", "program": "dft", "energy_above_hull_meV_per_atom": 92, "magnetic_order": "ferromagnetic", "kind_of_order_is_decided_in_this_method": false}, "notes_on_the_results": {"notes": ["These values may be far off, even in sign, since it is an insulator whose Rh has 3 of one spin's d orbitals, and 1 of the other's, over 80% full. In a 4d or 5d ion with four d electrons, spin–orbit coupling may really cancel the moment.", "Spin–orbit coupling is added to the collinear state by second variation. In r²SCAN the spin moments within atomic spheres are Rh 0.83, O 0.14 μB.", "The spins come out lying in the plane at right angles to c. Along c they cost 1.92 meV per magnetic atom more, so K = −2.82 MJ/m³, to within about 0.22 from the k-points and their smearing.", "In meV per magnetic atom, the energy along [1 −1 0] less that along c is made of −1.92 from spin–orbit coupling in second variation and +0.00 from the dipolar fields of every atom's moment, an anion's too (without a sample's shape). Half the change in each element's spin–orbit energy is Ca +0.01, Rh −2.16, As −0.03, O +0.03. That splits what two elements cause together equally between them, and would add up to the first part if second order were exact.", "As a magnet it has no easy axis, and so no magnetic hardness.", "The remaining notes are on the crystal's structure and ground state.", "The magnetic order is undecided, since the lowest states are too close to rank with confidence.", "The Rh ions lie on a symmetry axis and, by a rough count from the net moment, may have their d level partly filled. Uniform strains that split it led to no clearly lower state, but no run started from a Jahn–Teller distortion that alternates from ion to ion. So r²SCAN could have missed a gap that needs such a distortion, or an order of the orbitals or charges.", "The ground state leaves out spin–orbit coupling, which is strong on Rh, and can change or remove the moments, and with them the order and any gap."]}, "run_times": {"this_property": ["r²SCAN single point with force-theorem magnetic anisotropy, 3 runs (18 atoms, 256 k-points, spin-polarised): from 43 s to 4.8 min (6,912-point k-mesh for the non-self-consistent bands) on 16 vCPUs (AMD EPYC), summing to 7.4 min.", "pymatgen, Ewald sums of magnetic dipoles: 1 s on 4 vCPUs (Intel Xeon).", "Together these used 2.0 vCPU-hours."]}}